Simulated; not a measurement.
{"formula": "RbInThBr6", "space_group": "P-31c", "property": "electric field gradients and quadrupole couplings", "method": {"name": "r²SCAN+rVV10", "program": "dft", "known_error": "In our tests on 74 crystals, 83 quadrupole couplings of various elements lay typically 10% from the measured ones, and within 25% four times in five, though small ones can be far off."}, "notes": ["The gradients are for atoms at rest. Vzz is the tensor's principal value of largest size. A coupling is the size of eQVzz/h, for the isotope's tabulated quadrupole moment Q (Stone, IAEA, INDC(NDS)-0833, 2021).", "Spin–orbit coupling is left out, which can move the gradients at and beside In and Th. In our tests it moved some heavy elements' by next to nothing, and Bi's in Bi₂Se₃ by over half.", "We haven't compared a gradient at Th with measurement, so the known error doesn't cover it.", "The remaining notes are on the crystal's structure and ground state.", "The gap of a halide in r²SCAN+rVV10 is typically 25 to 35% too narrow, by our tests.", "With spin–orbit coupling a gap in r²SCAN+rVV10 is usually too narrow, so it needn't be nearer the real one than the gap without."], "structure": {"cell": {"a": 8.111, "c": 12.941}, "sites": [["Rb", "2b", 0, 0, 0], ["In", "2c", "1/3", "2/3", 0.25], ["Th", "2d", "2/3", "1/3", 0.25], ["Br", "12i", 0.0381, 0.3841, 0.6257]], "relaxed_in": "r²SCAN+rVV10", "starting_structure": "a calculated one from the Alexandria database"}, "values": {"sites": {"Rb": {"Vzz_1e21_V_per_m2": 1.78, "asymmetry": 0.0, "isotope": "87Rb", "quadrupole_coupling_size_MHz": 5.75, "highest_NQR_line_MHz": 2.87}, "In": {"Vzz_1e21_V_per_m2": 1.58, "asymmetry": 0.0, "isotope": "115In", "quadrupole_coupling_size_MHz": 29.4, "highest_NQR_line_MHz": 4.9}, "Th": {"Vzz_1e21_V_per_m2": 5.02, "asymmetry": 0.0, "isotope": "229Th", "quadrupole_coupling_size_MHz": 378, "highest_NQR_line_MHz": 113}, "Br": {"Vzz_1e21_V_per_m2": -6.6, "asymmetry": 0.73, "Vzz_axis": "at 84° to its shortest bond (to Th)", "isotope": "79Br", "quadrupole_coupling_size_MHz": 49.3, "highest_NQR_line_MHz": 26.8}}}, "ground_state": {"method": "r²SCAN+rVV10", "program": "dft", "energy_above_hull_meV_per_atom": 58, "magnetic_order": "none"}, "notes_on_the_results": {"notes": ["By Löwdin's projections, Br's p orbital along the axis of Vzz holds 1.86 electrons, and the two across it 1.77 each on average. These counts move charge from anions to cations, so they compare only between sites with like neighbours, and to about 0.03 electron. In our tests an imbalance of under 0.2 electron followed the gradient poorly."]}, "run_times": {"this_property": ["r²SCAN+rVV10 single point with electric field gradients (18 atoms, 75 k-points): 16 s on 16 vCPUs (Intel Xeon).", "r²SCAN+rVV10 single point (18 atoms, 75 k-points): 17 s on 16 vCPUs (Intel Xeon).", "Together these used 8.8 vCPU-minutes."]}}